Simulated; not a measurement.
{"formula": "Rb2Np3ZrO12", "space_group": "R-3m", "property": "magnetic ground state among collinear orders", "method": {"name": "r²SCAN+U (U = 1 eV on Np)", "program": "dft", "known_error": "Our tests don't give its error for the magnetic order of a compound of Np or Pu, and it can choose the wrong order, or give one to a crystal that really has none."}, "notes": ["The moments are spins alone, and a site's is that within a sphere whose radius is about 0.4 of its atom's shortest bond.", "A label such as O1 counts that element's sites, in the structure's order.", "The values with spin–orbit coupling rest on a further run, with no atom moved and the spins started along c. All the others leave it out. A small change in an actinide's spin doesn't show that the coupling matters little.", "The moments on neptunium are the spins alone, without the orbital moment, which opposes the spin and is usually as large or larger. The real moments on neptunium, and their order, may be quite different, or they may vanish.", "With spin–orbit coupling a gap in r²SCAN+U is usually too narrow, so it needn't be nearer the real one than the gap without."], "caution": "Some of these results are doubtful; see the notes after them.", "values": {"magnetic_order": "antiferromagnetic", "kind_of_order_is_decided_in_this_method": false, "net_moment_μB_per_formula_unit": 0.0, "site_moments_μB": {"Np": [1.02, -1.02], "O1": [0.07, -0.07, 0.0], "O2": [0.05, -0.05]}, "with_spin_orbit": {"sizes_of_spin_moments_μB": {"Np": 0.95}}, "without_it_on_the_same_k_points": {"sizes_of_spin_moments_μB": {"Np": 1.02}}, "list_of_orders": [{"order": "the ground state's order (spins opposed in 2/3 of the Np–Np pairs at 3.92 Å, 1/3 at 6.54 Å and 2/3 at 6.79 Å)", "energy_meV_per_magnetic_atom": -8.0}, {"order": "spins opposed in 2/3 of the Np–Np pairs at 3.92 Å, 1/3 at 6.54 Å and 1/3 at 6.79 Å", "energy_meV_per_magnetic_atom": -7.6}, {"order": "spins opposed in 2/3 of the Np–Np pairs at 3.92 Å, 2/3 at 6.54 Å and 2/3 at 6.79 Å", "energy_meV_per_magnetic_atom": -7.5}, {"order": "spins opposed in 2/3 of the Np–Np pairs at 3.92 Å, 2/3 at 6.54 Å and 1/3 at 6.79 Å", "energy_meV_per_magnetic_atom": -7.5}, {"order": "parallel spins", "energy_meV_per_magnetic_atom": 0}]}, "structure": {"cell": {"a": 7.84, "c": 18.407}, "sites": [["Rb", "6c", 0, 0, 0.3733], ["Np", "9d", 0.5, 0, 0.5], ["Zr", "3a", 0, 0, 0], ["O", "18h", 0.1283, 0.8717, 0.1901], ["O", "18h", 0.1278, 0.8722, 0.9371]], "relaxed_in": "r²SCAN+U (U = 1 eV on Np)", "starting_structure": "a calculated one from the Alexandria database"}, "ground_state": {"method": "r²SCAN+U", "program": "dft", "energy_above_hull_meV_per_atom": 44}, "notes_on_the_results": {"notes": ["By their coarse meshes of k-points, the list's energies can be several meV off.", "The magnetic order is undecided, since the lowest states are too close to rank with confidence. One of them has a net moment of 1.0 μB per formula unit, and the values are for another. Spins are opposed in 2/3 of the Np–Np pairs at 3.92 Å.", "This is the lowest state found from seven collinear starts. The list's distances and energies, per Np, are from rougher runs with fewer k-points, on the structure relaxed from parallel spins. With the full k-points, and relaxed only where that promised a gain, this state lies 8.0 meV per Np below parallel spins. Relaxing this order promised next to no gain, so its structure is the one to which the parallel start relaxed. The list leaves out further states, from −0.6 up.", "The electrons with a U may settle in several states, and this is the lowest that a search found in this cell.", "The ground state's band edges weren't searched for again with spin–orbit coupling, so its gap with that may be too wide."]}}